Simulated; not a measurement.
{"material": "amorphous SiO₂/largely crystalline HfO₂ with an oxide layer of Ce", "family": "dipole layers between amorphous silica and largely crystalline hafnia", "design": {"dopant": "Ce", "codopant": null, "share": 50}, "added_cations_1e14_per_cm2": {"Ce": 7.26}, "method": "Learned potentials made this structure. NEP89 quenched the two films, and PET-MAD relaxed them, and then, with every mass set to 25 u, melted the middle of the stack at 5000 K, held it at 3200 K for 4.5 ps, cooled it to 1400 K in 9 ps and then to 100 K, and relaxed it. r²SCAN at 500 eV (PAW, Γ point, dipole correction) then relaxed it for up to 12 steps, towards 0.12 eV/Å. Atoms tagged 0 stayed where the potentials put them, and those tagged 2 moved as one body. The undoped stacks' and crystalline oxides' values were calculated beforehand in the DFT code, with the same PAW files. A threshold shift is the vacuum step of a blank, which is the same stack with a layer of HfO₂, less this stack's.", "check_against_measurements": "This method missed its check: for six elements, differences between mean shifts were 0.32 V off, where 0.25 was allowed and predicting no change gives 0.44. That supports a large change's direction, and not its size. The other quantities are unchecked. No measured shift was compared for Ce.", "limits": "There is no silicon channel, gate metal or fixed charge, and the layer was put at the interface by hand. The potentials have no explicit long-range electrostatics. PET-MAD's energies favour large dipoles more than r²SCAN's do, so it probably exaggerates differences between layers. The slab's free faces can set its gap. The melt's height is fixed by an assumed volume for each oxide, which the added thickness mostly repeats.", "note": "This is one small glass. Its step scatters from glass to glass by 0.6 to 1.2 V, depending on the layer, so only the mean of many is a prediction. A state's shares are as the DFT code divides it among the atoms, and another division would give other shares.", "zero_of_the_shifts": "The blank only adds HfO₂ to HfO₂, which should shift nothing, yet its vacuum step lies 0.26 ± 0.05 V from that of the stack with no layer, for an unknown cause. So the zero of these shifts is unsure by about that much, and those from the blank were mostly more negative than the measured ones.", "threshold_shift_of_all_cells_V": {"mean": -0.481, "standard_error": 0.057, "cells": 124, "mean_from_the_stack_with_no_layer": -0.22}, "r2SCAN": {"vacuum_step_hafnia_less_silica_eV": -1.976, "slab_gap_eV": 1.675, "highest_filled_state_shares": {"O": 0.95, "Si": 0.0, "Hf": 0.04, "Ce": 0.0}, "lowest_empty_state_shares": {"O": 0.03, "Si": 0.0, "Hf": 0.0, "Ce": 0.96}, "threshold_shift_V": 0.032, "largest_force_left_eV_per_angstrom": 0.642, "dopants": {"Ce": {"effective_coordination_number": 5.5, "oxygen_bond_angstrom": 2.257, "share_of_its_oxygens_on_Si": 0.41, "share_of_its_oxygens_on_Hf": 0.53}}, "Si_O_Si_bridges": 41, "oxygens_on_one_Si": 14, "O_O_bonds": 0}, "structure_from_the_learned_potentials": {"cell_angstrom": [10.5, 10.5, 30.0], "elements": "O O O O O Si Si O Si Si Si Si O O O O O O Si O O O Si O Si Si O Si Si O O O O O O Si O O O O Si O O O O Si Si Si O O O Si Si Si O O O O O O O Si O O O Si O O Si Si O O Hf Hf O Hf Hf O Hf O O O O O Hf O O O O Hf O O Hf Hf Hf Hf Hf O Hf O O Hf Hf O O O O O O O O Hf O O Hf O Hf O O O O O Hf O O Hf O O O O O Hf O O O O Hf O Hf O O O Hf O O O O Ce O Ce O O Ce O O O O Ce O Ce O Ce O Ce O O O Ce", "tags": "111000101010110100111100010011000101110011101011010100111101110001110000212121122211121111122121111122212111222222222221211111122122211121121222111111111111111111111111", "positions_angstrom": [[7.119, 0.721, 9.778], [1.509, 7.888, 10.123], [9.586, 8.701, 12.843], [3.056, 2.138, 5.516], [9.836, 2.84, 7.809], [6.588, 8.017, 8.765], [8.776, 8.426, 11.462], [6.633, 6.939, 7.561], [3.047, 8.22, 9.665], [5.746, 5.693, 7.073], [2.584, 5.235, 15.153], [9.728, 3.36, 6.254], [9.105, 9.812, 10.675], [2.832, 10.377, 12.857], [7.892, 8.933, 8.611], [2.517, 2.021, 11.633], [4.562, 0.267, 6.683], [6.863, 2.815, 7.749], [5.701, 7.579, 11.452], [0.086, 0.843, 12.461], [4.353, 1.857, 13.719], [6.305, 7.059, 10.027], [1.737, 2.535, 6.349], [1.404, 1.349, 7.426], [3.181, 6.99, 6.929], [0.479, 6.606, 10.122], [0.522, 5.616, 8.758], [4.098, 9.515, 7.55], [10.014, 10.141, 13.484], [0.39, 1.13, 18.966], [2.936, 9.624, 8.701], [5.341, 8.984, 8.439], [10.031, 4.957, 6.379], [1.934, 1.429, 14.992], [1.696, 6.51, 6.528], [0.904, 1.922, 11.51], [4.193, 8.183, 10.88], [3.989, 6.642, 18.601], [3.284, 7.019, 8.563], [5.412, 4.876, 8.435], [3.72, 1.176, 12.404], [0.491, 1.722, 9.953], [7.289, 2.144, 12.041], [1.871, 3.975, 7.118], [7.408, 4.334, 14.838], [6.883, 3.196, 6.154], [0.594, 4.878, 12.644], [2.222, 10.451, 14.37], [3.531, 8.483, 6.427], [1.448, 5.076, 16.318], [0.426, 2.668, 5.394], [0.396, 9.125, 17.303], [5.512, 3.273, 8.549], [0.095, 1.511, 8.381], [9.498, 7.203, 10.596], [7.154, 8.417, 11.818], [8.282, 7.622, 15.506], [1.008, 5.642, 11.3], [6.562, 4.777, 6.024], [5.599, 6.81, 20.64], [4.972, 0.796, 11.424], [8.37, 10.294, 9.331], [9.449, 0.382, 8.283], [4.343, 6.039, 6.349], [8.344, 2.953, 5.546], [6.29, 1.603, 10.885], [5.636, 2.859, 10.083], [5.47, 6.65, 12.743], [0.892, 5.282, 7.219], [4.426, 1.811, 6.307], [4.299, 2.592, 7.73], [5.72, 2.302, 5.459], [7.389, 1.733, 24.176], [0.386, 2.643, 20.507], [2.136, 0.59, 24.596], [9.068, 0.072, 19.275], [3.889, 1.74, 24.176], [5.671, 9.351, 20.87], [2.214, 0.11, 19.297], [2.134, 5.843, 24.604], [0.386, 2.993, 22.597], [9.136, 8.283, 24.545], [7.449, 9.176, 18.838], [0.493, 7.76, 16.497], [3.92, 2.709, 20.477], [5.641, 0.589, 24.599], [10.113, 3.226, 14.822], [8.785, 0.335, 14.279], [3.917, 1.212, 18.932], [7.356, 2.656, 20.512], [5.585, 10.097, 17.134], [0.384, 5.518, 22.789], [3.884, 6.993, 24.173], [5.657, 5.38, 19.1], [9.137, 9.651, 23.067], [7.402, 7.912, 20.455], [5.653, 0.072, 19.2], [0.302, 9.016, 18.976], [9.114, 5.307, 19.239], [0.792, 9.686, 14.4], [9.134, 5.841, 24.606], [0.386, 1.736, 24.177], [5.638, 9.654, 23.071], [5.622, 1.574, 20.732], [5.636, 5.845, 24.603], [2.212, 6.772, 20.601], [9.094, 9.364, 20.914], [2.102, 4.065, 20.838], [7.389, 0.268, 22.778], [5.636, 3.032, 24.551], [9.137, 3.028, 24.559], [2.136, 9.657, 23.067], [2.133, 8.284, 24.539], [0.386, 8.244, 22.586], [7.387, 6.99, 24.176], [0.386, 0.271, 22.781], [9.136, 4.4, 23.084], [7.396, 2.991, 22.597], [5.633, 8.286, 24.545], [3.47, 9.884, 15.244], [3.887, 8.245, 22.587], [9.129, 1.566, 20.732], [0.431, 7.753, 20.543], [2.117, 9.342, 20.91], [3.846, 9.214, 18.958], [7.39, 3.652, 16.785], [8.86, 2.253, 16.931], [7.391, 8.24, 22.589], [3.885, 5.518, 22.79], [5.964, 5.205, 16.99], [3.89, 0.271, 22.783], [5.636, 4.406, 23.081], [2.138, 3.031, 24.551], [9.519, 10.007, 17.136], [5.714, 7.875, 15.792], [5.687, 4.13, 20.912], [0.385, 6.992, 24.173], [2.346, 2.701, 17.292], [3.887, 7.866, 20.466], [9.135, 0.585, 24.597], [0.331, 6.364, 18.961], [7.388, 5.517, 22.79], [2.134, 4.404, 23.08], [3.888, 2.993, 22.594], [3.869, 4.24, 15.175], [0.269, 3.323, 12.125], [7.438, 6.466, 18.991], [9.854, 6.119, 15.483], [9.011, 5.087, 17.112], [3.884, 8.452, 16.728], [0.216, 3.786, 18.847], [7.368, 1.18, 18.994], [5.649, 5.876, 14.865], [9.726, 5.39, 13.328], [7.343, 3.912, 18.898], [9.146, 6.801, 20.774], [5.967, 2.308, 16.381], [7.437, 9.354, 16.191], [2.161, 1.576, 20.732], [4.005, 2.027, 15.861], [1.792, 5.078, 13.726], [0.413, 2.362, 16.772], [9.119, 4.096, 20.921], [8.671, 2.708, 13.594], [4.058, 4.02, 18.944], [1.793, 9.982, 17.282], [3.376, 6.665, 15.338], [2.138, 5.141, 18.775]]}, "structure_after_r2SCAN": {"cell_angstrom": [10.5, 10.5, 30.0], "elements": "O O O O O Si Si O Si Si Si Si O O O O O O Si O O O Si O Si Si O Si Si O O O O O O Si O O O O Si O O O O Si Si Si O O O Si Si Si O O O O O O O Si O O O Si O O Si Si O O Hf Hf O Hf Hf O Hf O O O O O Hf O O O O Hf O O Hf Hf Hf Hf Hf O Hf O O Hf Hf O O O O O O O O Hf O O Hf O Hf O O O O O Hf O O Hf O O O O O Hf O O O O Hf O Hf O O O Hf O O O O Ce O Ce O O Ce O O O O Ce O Ce O Ce O Ce O O O Ce", "tags": "111000101010110100111100010011000101110011101011010100111101110001110000212121122211121111122121111122212111222222222221211111122122211121121222111111111111111111111111", "positions_angstrom": [[7.14, 0.769, 9.66], [1.53, 7.787, 10.207], [9.59, 8.597, 12.799], [3.056, 2.138, 5.516], [9.836, 2.84, 7.809], [6.588, 8.017, 8.765], [8.737, 8.404, 11.431], [6.633, 6.939, 7.561], [3.029, 8.207, 9.665], [5.746, 5.693, 7.073], [2.412, 5.353, 14.971], [9.728, 3.36, 6.254], [9.027, 9.826, 10.7], [3.167, 10.248, 12.82], [7.892, 8.933, 8.611], [2.707, 1.89, 11.487], [4.562, 0.267, 6.683], [6.863, 2.815, 7.749], [5.679, 7.575, 11.409], [0.588, 0.36, 12.09], [4.34, 1.928, 13.666], [6.308, 7.043, 10.012], [1.737, 2.535, 6.349], [1.404, 1.349, 7.426], [3.181, 6.99, 6.929], [0.432, 6.562, 10.117], [0.522, 5.616, 8.758], [4.098, 9.515, 7.55], [10.367, 9.958, 13.258], [0.14, 0.725, 18.775], [2.936, 9.624, 8.701], [5.341, 8.984, 8.439], [10.031, 4.957, 6.379], [1.809, 1.208, 14.776], [1.696, 6.51, 6.528], [1.106, 1.73, 11.409], [4.193, 8.184, 10.859], [3.742, 6.244, 18.411], [3.284, 7.019, 8.563], [5.412, 4.876, 8.435], [3.883, 1.131, 12.346], [0.553, 1.766, 9.904], [7.41, 2.07, 11.967], [1.871, 3.975, 7.118], [7.163, 4.003, 14.66], [6.883, 3.196, 6.154], [0.388, 4.627, 12.531], [2.383, 10.274, 14.236], [3.531, 8.483, 6.427], [1.468, 5.331, 16.292], [0.426, 2.668, 5.394], [0.03, 8.841, 17.102], [5.512, 3.273, 8.549], [0.095, 1.511, 8.381], [9.457, 7.207, 10.536], [7.122, 8.402, 11.817], [7.754, 6.854, 15.152], [0.786, 5.446, 11.234], [6.562, 4.777, 6.024], [5.323, 6.355, 20.469], [5.153, 0.738, 11.426], [8.37, 10.294, 9.309], [9.449, 0.382, 8.283], [4.343, 6.039, 6.349], [8.344, 2.953, 5.546], [6.373, 1.61, 10.815], [5.652, 2.875, 10.096], [5.442, 6.581, 12.651], [0.892, 5.282, 7.219], [4.426, 1.811, 6.307], [4.299, 2.592, 7.73], [5.72, 2.302, 5.459], [7.118, 1.242, 23.965], [0.123, 2.229, 20.289], [1.865, 0.099, 24.385], [8.838, -0.357, 19.17], [3.617, 1.249, 23.965], [5.446, 8.898, 20.631], [1.932, -0.317, 19.135], [1.862, 5.353, 24.393], [0.114, 2.502, 22.386], [8.865, 7.792, 24.334], [7.336, 8.675, 18.643], [-0.249, 7.564, 16.192], [3.642, 2.292, 20.25], [5.37, 0.099, 24.388], [10.257, 3.34, 15.008], [9.418, 0.467, 14.092], [3.621, 0.808, 18.69], [7.101, 2.213, 20.317], [5.479, 9.577, 17.06], [0.112, 5.028, 22.578], [3.613, 6.503, 23.963], [5.364, 4.962, 18.906], [8.866, 9.16, 22.856], [7.143, 7.432, 20.279], [5.372, -0.308, 19.027], [-0.001, 8.615, 18.754], [8.85, 4.863, 19.047], [1.089, 9.315, 14.145], [8.863, 5.351, 24.396], [0.114, 1.245, 23.966], [5.366, 9.164, 22.86], [5.343, 1.148, 20.52], [5.365, 5.355, 24.392], [1.931, 6.314, 20.359], [8.848, 8.877, 20.74], [1.825, 3.602, 20.6], [7.117, -0.223, 22.568], [5.364, 2.541, 24.34], [8.866, 2.537, 24.348], [1.864, 9.166, 22.856], [1.862, 7.794, 24.328], [0.114, 7.754, 22.376], [7.116, 6.5, 23.965], [0.114, -0.219, 22.57], [8.864, 3.91, 22.873], [7.124, 2.5, 22.387], [5.361, 7.795, 24.334], [3.519, 9.911, 15.323], [3.616, 7.755, 22.376], [8.88, 1.116, 20.58], [0.158, 7.298, 20.321], [1.814, 8.871, 20.696], [3.558, 8.823, 18.79], [7.05, 3.287, 16.625], [8.398, 1.953, 15.979], [7.12, 7.749, 22.378], [3.614, 5.027, 22.58], [5.668, 4.805, 16.784], [3.618, -0.219, 22.572], [5.365, 3.915, 22.87], [1.867, 2.54, 24.34], [9.238, 9.855, 16.98], [5.486, 7.418, 15.911], [5.413, 3.68, 20.69], [0.113, 6.502, 23.962], [1.891, 2.657, 17.034], [3.605, 7.402, 20.252], [8.864, 0.094, 24.386], [0.032, 5.959, 18.714], [7.117, 5.027, 22.579], [1.862, 3.913, 22.869], [3.617, 2.502, 22.383], [3.609, 4.27, 14.913], [0.427, 2.997, 12.234], [7.151, 6.035, 18.781], [9.634, 5.609, 15.303], [8.693, 4.693, 16.94], [3.618, 8.203, 16.575], [-0.154, 3.339, 18.612], [7.148, 0.73, 18.811], [5.614, 5.637, 14.645], [9.377, 4.874, 13.086], [7.099, 3.467, 18.698], [8.882, 6.327, 20.581], [5.574, 1.956, 16.564], [7.229, 8.549, 16.345], [1.907, 1.118, 20.545], [3.709, 2.103, 15.76], [1.354, 5.197, 13.737], [0.089, 1.789, 16.43], [8.84, 3.636, 20.725], [8.614, 2.546, 13.658], [3.797, 3.581, 18.696], [1.495, 9.565, 17.045], [3.203, 6.762, 14.926], [1.848, 4.7, 18.481]]}, "run_times": ["melt and quench of 2 cells with the learned potential PET-MAD, 64 runs (168 atoms): 2,114 to 5,692 s each on 4 vCPUs (AMD EPYC, Intel Xeon).", "r²SCAN relaxation, 128 runs (168 atoms): 595 to 18,327 s each on 16 vCPUs (AMD EPYC, Intel Xeon).", "HSE06 single point, 4 runs (168 atoms): 548 to 1,435 s each on 16 vCPUs (AMD EPYC, Intel Xeon)."]}